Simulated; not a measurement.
{"formula": "Na2ZnCoF6", "space_group": "P2_1/c", "property": "band gap", "method": {"name": "HSE06, without phonons or spin–orbit coupling", "program": "dft", "known_error": "In our tests on 44 magnetic insulators of 3d metals, HSE06 missed the measured gap, mostly an edge of absorption, by 0.7 eV on average, and was usually too wide."}, "notes": ["Whether the gap is direct is judged in the zone of the magnetic cell, which is twice as large as the crystal's primitive cell and folds its bands.", "Excitations within a partly filled d shell can absorb light far below this gap.", "The remaining notes are on the crystal's structure and ground state.", "r²SCAN+U can choose the wrong magnetic order, or give one to a crystal that really has none."], "values": {"band_gap_eV": 5.02, "gap_type": "direct", "least_direct_gap_eV": 5.02, "sizes_of_the_largest_moments_within_atomic_spheres_μB": {"Co": 2.65}}, "structure": {"cell": {"a": 5.377, "b": 5.597, "c": 9.4, "beta": 124.73}, "sites": [["Na", "4e", 0.2314, 0.0618, 0.7502], ["Zn", "2a", 0, 0, 0], ["Co", "2d", 0.5, 0, 0.5], ["F", "4e", 0.1351, 0.2008, 0.4402], ["F", "4e", 0.246, 0.6997, 0.4434], ["F", "4e", 0.3601, 0.0428, 0.2489]], "relaxed_in": "r²SCAN+U (U = 2.3 eV on Co)", "starting_structure": "a calculated one from the Alexandria database"}, "ground_state": {"method": "r²SCAN+U", "program": "dft", "energy_above_hull_meV_per_atom": 1, "band_gap_eV": 4.0, "magnetic_order": "antiferromagnetic"}, "run_times": {"this_property": ["HSE06 single point with band energies (40 atoms, 18 k-points, bands at 6 k-points, spin-polarised): 92 s on 32 vCPUs (Intel Xeon)."]}}